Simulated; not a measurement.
{"material": "Al0.75Sc0.25N with Zn on 4.17% of the cation sites and Si on 4.17% of the cation sites, stress-free", "series": ["Wurtzites with 2 Zn on cation sites and 2 Si on cation sites, in a cell of 48 formula units, stress-free: the host changes", "Al0.75Sc0.25N with 2 X on cation sites and 2 Si on cation sites, in a cell of 48 formula units, stress-free: the element X changes", "Al0.75Sc0.25N with 2 Zn on cation sites and 2 X on cation sites, in a cell of 48 formula units, stress-free: the element X changes", "Al0.75Sc0.25N with n Zn on cation sites and n Si on cation sites, in a cell of 48 formula units, stress-free: the number n changes"], "method": "Plane-wave PAW DFT in our DFT code, with static nuclei, in a neutral periodic cell of 48 formula units, Al32Sc12Si2Zn2N48. Structures were searched with the learned potential PET-MAD, which also proposed the steps, and relaxed on r²SCAN+rVV10's forces at the k-point (¼, ¼, ¼). Values in r²SCAN, PBEsol and LDA are each relaxed again in that functional, on its own lattice, and HSE06's are single points on the r²SCAN+rVV10 structures. Energies, gaps and charges are taken on four k-points that include Γ, after a search for lower electronic states, which also tries spin in the main method, and in the others if the gap is narrow. A gap is between the last filled and the first empty level there, a defect's included. The smooth cutoff is centred at 570 eV, or 510 eV in HSE06. The cell's size and c/a are free, and it keeps its hexagonal or cubic shape. The cations are in one fixed quasi-random arrangement. Coordinations are Hoppe's effective ones, with their weighted bond lengths. The layered structure is the wurtzite's own cell, relaxed with each column's mean buckling held at zero, so it needn't be a minimum. Rock salt and zinc blende have a quasi-random arrangement of their own. Two cells' levels are lined up by the mean electrostatic potential at their N atoms. There is no vibrational, surface or interface energy.", "known_errors": ["The checks against measurements give mean differences, for r²SCAN+rVV10 unless another method is named. Our marks were set beforehand. A value's is in brackets, and changes between compositions or stresses have to be within 50% of their size, with 80% going the right way.", "The lattice constant a, against AlScN and GaScN films: 0.8% off on 13 values (mark 1%); the changes are 31% off; 9 of 9 go the right way. This met our marks.", "The ratio c/a, against AlScN, AlBN, GaScN and ZnMgO films: 0.9% off on 20 values (mark 1.5%); the changes are 33% off; 12 of 12 go the right way. This met our marks.", "The HSE06 gap, against AlScN, AlBN, AlYN and ZnMgO films: 12% off on 13 values (mark 10%); the changes are 39% off; 7 of 8 go the right way. This missed our marks.", "The dopant's share past which rock salt is lower than wurtzite, against where it first appears in films: 33% off on 4 values (mark 25%). This missed our marks. It's 49% against 35 to 40% in AlScN, 37% against 58% in ZnMgO, and 19% against 30% in AlCrN.", "Other dopants weren't checked, nor the effects of vacancies or strain.", "VASP's r²SCAN+rVV10 differs by 1% on 7 energies (of 339 meV per formula unit on average).", "In undoped crystals, on 33 energies (of 350 meV per formula unit on average), the differences from the RPA are 3% for r²SCAN+rVV10, 5% for r²SCAN, 9% for PBEsol, 6% for LDA and 4% for HSE06.", "A doped cell's stress-free phases are searched twice, the second time harder. So a lower form may remain.", "Another quasi-random arrangement of the dopants changed 36 energies between phases by 5% on average, and 27 meV per formula unit at most."], "energy_over_the_wurtzite_phase_meV_per_formula_unit": {"layered hexagonal (held flat)": {"r²SCAN+rVV10": 129.5, "r²SCAN": 140.2, "PBEsol": 91.7, "LDA": 83.7, "HSE06": 128.0, "methods_agree_on_the_sign": "yes"}, "rock salt": {"r²SCAN+rVV10": 202.2, "r²SCAN": 247.4, "PBEsol": 118.2, "LDA": 98.0, "HSE06": 207.2, "methods_agree_on_the_sign": "yes"}, "zinc blende": {"r²SCAN+rVV10": 103.3, "r²SCAN": 102.6, "PBEsol": 94.7, "LDA": 97.2, "HSE06": 108.1, "methods_agree_on_the_sign": "yes"}}, "lowest_of_these": {"r²SCAN+rVV10": "wurtzite", "r²SCAN": "wurtzite", "PBEsol": "wurtzite", "LDA": "wurtzite", "HSE06": "wurtzite"}, "changes": {"from": "AlN with Sc on 25% of the cation sites, stress-free", "the layered hexagonal (held flat) phase's energy over the wurtzite phase's, in meV per formula unit": {"r²SCAN+rVV10": 17.9, "r²SCAN": 17.9, "PBEsol": 16.9, "LDA": 17.3, "HSE06": 18.3, "methods_agree_on_the_sign": "yes"}, "the rock salt phase's energy over the wurtzite phase's, in meV per formula unit": {"r²SCAN+rVV10": 44.5, "r²SCAN": 45.0, "PBEsol": 43.7, "LDA": 44.6, "HSE06": 46.9, "methods_agree_on_the_sign": "yes"}, "the zinc blende phase's energy over the wurtzite phase's, in meV per formula unit": {"r²SCAN+rVV10": 3.5, "r²SCAN": 3.7, "PBEsol": 1.3, "LDA": 0.7, "HSE06": 4.4, "methods_agree_on_the_sign": "too close to tell"}, "the wurtzite phase's gap, in eV": {"r²SCAN+rVV10": -0.62, "r²SCAN": -0.63, "PBEsol": -0.54, "LDA": -0.53, "HSE06": -0.58, "methods_agree_on_the_sign": "yes"}, "the wurtzite phase's last filled and first empty levels, in eV": {"HSE06": [0.47, -0.11]}}, "phases": {"wurtzite": {"search": "PET-MAD relaxed 51 starts, of which 51 kept this phase, and r²SCAN+rVV10 refined 2.", "r²SCAN+rVV10": {"a_A": 3.217, "c_A": 5.005, "c_over_a": 1.555, "mean_u": 0.3903, "least_and_most_buckling_of_a_column_A": [0.34, 0.67], "volume_per_cation_site_A3": 22.43, "by_element": {"Al": {"coordination": 4.0, "bond_A": 1.898, "bader_charge_e": 2.5}, "Si": {"coordination": 4.0, "bond_A": 1.779, "bader_charge_e": 3.14}, "Sc": {"coordination": 4.0, "bond_A": 2.073, "bader_charge_e": 1.89}, "Zn": {"coordination": 3.9, "bond_A": 2.039, "bader_charge_e": 1.08}, "N": {"coordination": 3.7, "bond_A": 1.922, "bader_charge_e": -2.31}}}, "r²SCAN": {"a_A": 3.221, "c_A": 5.017}, "PBEsol": {"a_A": 3.223, "c_A": 4.998}, "LDA": {"a_A": 3.199, "c_A": 4.95}, "gap_eV": {"r²SCAN+rVV10": 3.31, "r²SCAN": 3.34, "PBEsol": 2.89, "LDA": 2.87, "HSE06": 4.23}}, "layered hexagonal (held flat)": {"r²SCAN+rVV10": {"a_A": 3.391, "c_A": 4.259, "c_over_a": 1.256, "mean_u": 0.5, "least_and_most_buckling_of_a_column_A": [0.0, 0.0], "volume_per_cation_site_A3": 21.21, "by_element": {"Al": {"coordination": 4.6, "bond_A": 1.964, "bader_charge_e": 2.52}, "Si": {"coordination": 4.3, "bond_A": 1.839, "bader_charge_e": 3.13}, "Sc": {"coordination": 4.9, "bond_A": 2.106, "bader_charge_e": 1.88}, "Zn": {"coordination": 4.4, "bond_A": 2.075, "bader_charge_e": 1.12}, "N": {"coordination": 4.5, "bond_A": 1.988, "bader_charge_e": -2.32}}}, "r²SCAN": {"a_A": 3.395, "c_A": 4.266}, "PBEsol": {"a_A": 3.398, "c_A": 4.251}, "LDA": {"a_A": 3.371, "c_A": 4.21}, "gap_eV": {"r²SCAN+rVV10": 2.33, "r²SCAN": 2.34, "PBEsol": 1.93, "LDA": 1.88, "HSE06": 3.18}, "last_filled_and_first_empty_levels'_shifts_from_the_wurtzite_phase_eV": {"HSE06": [0.88, -0.17]}}, "rock salt": {"search": "PET-MAD relaxed 51 starts, of which 51 kept this phase, and r²SCAN+rVV10 refined 2.", "r²SCAN+rVV10": {"a_A": 4.173, "volume_per_cation_site_A3": 18.17, "by_element": {"Al": {"coordination": 5.8, "bond_A": 2.053, "bader_charge_e": 2.53}, "Sc": {"coordination": 5.9, "bond_A": 2.154, "bader_charge_e": 1.89}, "Zn": {"coordination": 5.8, "bond_A": 2.167, "bader_charge_e": 1.15}, "Si": {"coordination": 5.9, "bond_A": 1.967, "bader_charge_e": 3.09}, "N": {"coordination": 5.7, "bond_A": 2.072, "bader_charge_e": -2.34}}}, "r²SCAN": {"a_A": 4.179}, "PBEsol": {"a_A": 4.174}, "LDA": {"a_A": 4.139}, "gap_eV": {"r²SCAN+rVV10": 1.97, "r²SCAN": 2.0, "PBEsol": 1.53, "LDA": 1.46, "HSE06": 2.9}, "last_filled_and_first_empty_levels'_shifts_from_the_wurtzite_phase_eV": {"HSE06": [0.86, -0.48]}}, "zinc blende": {"search": "PET-MAD relaxed 51 starts, of which 51 kept this phase, and r²SCAN+rVV10 refined 2.", "r²SCAN+rVV10": {"a_A": 4.489, "volume_per_cation_site_A3": 22.61, "by_element": {"Al": {"coordination": 4.0, "bond_A": 1.905, "bader_charge_e": 2.48}, "Sc": {"coordination": 4.0, "bond_A": 2.06, "bader_charge_e": 1.86}, "Zn": {"coordination": 4.0, "bond_A": 2.02, "bader_charge_e": 1.05}, "Si": {"coordination": 4.0, "bond_A": 1.788, "bader_charge_e": 3.12}, "N": {"coordination": 3.8, "bond_A": 1.928, "bader_charge_e": -2.3}}}, "r²SCAN": {"a_A": 4.495}, "PBEsol": {"a_A": 4.492}, "LDA": {"a_A": 4.455}, "gap_eV": {"r²SCAN+rVV10": 2.64, "r²SCAN": 2.68, "PBEsol": 2.21, "LDA": 2.2, "HSE06": 3.39}, "last_filled_and_first_empty_levels'_shifts_from_the_wurtzite_phase_eV": {"HSE06": [0.24, -0.61]}}}, "r²SCAN+rVV10_structure_of_the_wurtzite_phase": {"cell_A": [[9.652, 0.0, 0.0], [0.0, 11.145, 0.0], [0.0, 0.0, 10.009]], "fractional_positions": {"Al": "0.9996 0.0035 0.0017; 0.1618 0.2493 0.0018; 0.9987 0.1643 0.2508; 0.1602 0.4107 0.2465; 0.9938 0.0019 0.5021; 0.1533 0.2549 0.5002; 0.9947 0.1703 0.7543; 0.9976 0.4980 0.9931; 0.1568 0.9201 0.2587; 0.9946 0.4976 0.5024; 0.1556 0.7524 0.5062; 0.9904 0.6662 0.7462; 0.1595 0.9207 0.7484; 0.3301 0.1735 0.2633; 0.5024 0.4102 0.2603; 0.5091 0.2491 0.5001; 0.3315 0.4959 0.0059; 0.5023 0.7493 0.9975; 0.5080 0.9207 0.2589; 0.5113 0.7497 0.5053; 0.5054 0.9121 0.7458; 0.8377 0.2466 0.9989; 0.6700 0.1626 0.2581; 0.6755 0.9977 0.5040; 0.8345 0.2512 0.5019; 0.6746 0.1653 0.7484; 0.8363 0.7501 0.9990; 0.8378 0.9193 0.2532; 0.6798 0.5022 0.5024; 0.8353 0.7504 0.5027; 0.6798 0.6713 0.7570; 0.8408 0.9167 0.7492", "Si": "0.1563 0.4131 0.7546; 0.8389 0.4140 0.7555", "Sc": "0.1528 0.7507 0.9940; 0.3306 0.9986 0.0093; 0.5038 0.2546 0.0031; 0.3331 0.9948 0.4830; 0.3296 0.1650 0.7369; 0.5047 0.4198 0.7383; 0.3311 0.6725 0.2432; 0.3237 0.4968 0.4844; 0.3303 0.6685 0.7438; 0.6734 0.9942 0.9941; 0.8361 0.4146 0.2436; 0.6711 0.6702 0.2404", "Zn": "0.0005 0.6662 0.2542; 0.6654 0.5026 0.9972", "N": "0.0001 0.0042 0.1932; 0.1639 0.2463 0.1933; 0.9961 0.1657 0.4433; 0.1432 0.4105 0.4342; 0.9984 0.0096 0.6912; 0.1450 0.2658 0.6926; 0.0004 0.1674 0.9428; 0.1633 0.4145 0.9325; 0.0134 0.4964 0.1764; 0.1636 0.7663 0.1953; 0.9978 0.6610 0.4622; 0.1454 0.9119 0.4462; 0.9985 0.4882 0.7005; 0.1483 0.7566 0.7001; 0.9812 0.6540 0.9313; 0.1555 0.9273 0.9351; 0.3326 0.0048 0.2300; 0.5014 0.2450 0.2158; 0.3283 0.1854 0.4580; 0.5165 0.4150 0.4574; 0.3337 0.9835 0.6933; 0.5157 0.2423 0.6895; 0.3228 0.1730 0.9439; 0.4879 0.4239 0.9375; 0.3322 0.4817 0.2032; 0.4998 0.7685 0.1851; 0.3326 0.6825 0.4621; 0.5210 0.9100 0.4468; 0.3009 0.4864 0.6922; 0.5182 0.7478 0.6932; 0.3387 0.6590 0.9573; 0.4970 0.9070 0.9324; 0.6694 0.0019 0.2036; 0.8329 0.2356 0.1882; 0.6732 0.1638 0.4495; 0.8354 0.4139 0.4520; 0.6739 0.9997 0.6972; 0.8349 0.2608 0.6951; 0.6806 0.1707 0.9341; 0.8438 0.4068 0.9305; 0.6536 0.4915 0.1975; 0.8413 0.7646 0.1849; 0.6721 0.6648 0.4516; 0.8359 0.9158 0.4452; 0.7010 0.5037 0.6968; 0.8351 0.7546 0.6919; 0.6695 0.6779 0.9448; 0.8524 0.9106 0.9362"}}, "run_times": ["one phase's search with PET-MAD, and its r²SCAN+rVV10 relaxations in our DFT code, 6 runs (96 atoms): 100 to 444 s each on 8 vCPUs (AMD EPYC, AMD EPYC 9755, Intel Xeon, Intel Xeon 6975P-C).", "one route's r²SCAN+rVV10 relaxations and elastic bands in our DFT code, with starts and steps from PET-MAD (96 atoms): 869 s on 8 vCPUs (AMD EPYC 9755).", "r²SCAN+rVV10 single points in our DFT code, with a search for lower electronic states and Bader charges (96 atoms): 711 s on 8 vCPUs (AMD EPYC 9755).", "the phases, bands and saddle relaxed again in r²SCAN, in our DFT code, with steps from PET-MAD (96 atoms): 511 s on 8 vCPUs (AMD EPYC 9755).", "r²SCAN single points in our DFT code, with a search for lower electronic states (96 atoms): 342 s on 8 vCPUs (AMD EPYC 9755).", "the phases, bands and saddle relaxed again in PBEsol, in our DFT code, with steps from PET-MAD (96 atoms): 475 s on 8 vCPUs (AMD EPYC 9755).", "PBEsol single points in our DFT code, with a search for lower electronic states (96 atoms): 67 s on 8 vCPUs (AMD EPYC 9755).", "the phases, bands and saddle relaxed again in LDA, in our DFT code, with steps from PET-MAD (96 atoms): 477 s on 8 vCPUs (AMD EPYC 9755).", "LDA single points in our DFT code, with a search for lower electronic states (96 atoms): 84 s on 8 vCPUs (AMD EPYC 9755).", "HSE06 single points in our DFT code, with a search for lower electronic states (96 atoms): 37 s on one H100."]}